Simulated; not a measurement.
{"material": "amorphous Al₆₀Hf₂₀Si₂₀ oxide", "family": "amorphous high-κ oxides", "design": {"base": "Al", "second": "Si", "second_percent": 20, "third": "Hf", "third_percent": 20, "fourth": null, "fourth_percent": 0, "nitrogen": 0}, "nominal_atomic_percent": {"Al": 22.22, "Hf": 7.41, "O": 62.96, "Si": 7.41}, "method": "One cell of this glass, which learned potentials quenched from the melt and DFT then relaxed. One cell's values scatter about the glass's. Springs kept the hot anions from pairing. So fast a quench leaves more disorder than a real glass has, and the composition may really crystallise or unmix. VASP then calculated the cells in r²SCAN+rVV10 at one k-point, without spin. A cell counts as relaxed if no force is over 0.15 eV/Å. A learned potential proposes how the ions follow a strain or a field, and directions in which it slides are pinned. That can leave one cell's modulus a fifth too high. The moduli are Voigt's averages, an upper bound. Neighbours are counted within 1.32 times the cation's usual distance to its three nearest anions, and their means are over the cations. The mean bond length averages each kind of bond's median. The formation energy is from the elements' crystals and molecules, whose runs had their own cutoff and k-meshes, with no correction. The electrons' responses are plain r²SCAN's. The spectrum is of independent electrons on a finer mesh, with the empty bands raised by HSE06's shift. Tauc's line is fitted where α is 30,000 to 200,000 per cm, and no gap is given where it ends well below the cells' lowest transitions. The index is at 633 nm, from ε∞ in a finite field, with that spectrum's dispersion.", "check_against_measurements": {"summary": "Against measurements on dense films and bulk glasses of oxides and oxynitrides, this method's mean error, and its root-mean-square error in a change, were: density 1% low and 5% (45 cases); Young's modulus 18% low and 21% (29 cases); index 1% high and 3% (34 cases); dielectric constant κ 3% low and 37% (76 cases); Tauc gap 13% low and 23% (31 cases, and 1 with no value). Over amorphous materials of all sorts, they were 1% high and 2% for 50 bond lengths, and 1% high and 13% for 53 coordination numbers. No formation energy or thermal conductivity was compared.", "properties": {"density": {"bar": "met", "least_change_taken_as_resolved": "12%"}, "Young's modulus": {"bar": "missed, with an error in a change of 21% (23% among films), against a bar of 11% and 64% for predicting no change", "least_change_taken_as_resolved": "26%"}, "refractive index": {"bar": "missed, with an error in a change of 4.1% among films, against a bar of 3.5% and 19% for predicting no change", "least_change_taken_as_resolved": "7%"}, "dielectric constant κ": {"bar": "missed, with an error in a change of 37% (45% among films), against a bar of 15% and 90% for predicting no change", "least_change_taken_as_resolved": "57%"}, "Tauc gap": {"bar": "missed, with an error in a change of 23%, against a bar of 9% and 39% for predicting no change", "least_change_taken_as_resolved": "26%"}, "mean bond length": {"bar": "missed, with an error in a change of 2.7% among films, against a bar of 2% and 22% for predicting no change", "least_change_taken_as_resolved": "4%"}, "mean coordination number": {"bar": "missed, with an error in a change of 13% (15% among films), against a bar of 10% and 69% for predicting no change", "least_change_taken_as_resolved": "17%"}}}, "atoms_in_the_cell": {"Al": 22, "Hf": 7, "O": 61, "Si": 7}, "density_g_per_cm3": 4.593, "youngs_modulus_gpa": 133.905, "mean_coordination": 4.889, "mean_bond_length_angstrom": 1.86, "formation_energy_ev_per_atom": -3.253, "static_dielectric_constant": 10.982, "refractive_index": 1.754, "tauc_gap_ev": 6.002, "bulk_modulus_gpa": 107.568, "shear_modulus_gpa": 51.8, "electronic_dielectric_constant": 3.022, "hse06_gap_between_levels_at_gamma_ev": 5.297, "failures": [], "structure_from_the_learned_potential": {"cubic_cell_side_angstrom": 10.315, "positions_angstrom": {"Al": [[2.499, 4.823, 0.633], [3.419, 10.236, 4.002], [2.35, 2.719, 2.703], [9.524, 5.369, 0.316], [8.835, 7.905, 6.278], [1.559, 10.062, 1.943], [7.512, 9.994, 8.408], [5.971, 0.542, 5.792], [7.769, 0.105, 0.985], [9.385, 7.894, 1.4], [4.804, 3.821, 2.141], [0.827, 3.218, 5.496], [1.021, 6.382, 6.011], [9.804, 1.474, 3.231], [5.725, 3.144, 7.292], [0.839, 9.104, 4.452], [4.715, 5.616, 8.454], [5.934, 8.242, 7.134], [6.562, 9.255, 3.19], [9.313, 4.881, 7.259], [3.975, 2.808, 9.363], [7.338, 4.374, 9.089]], "Hf": [[6.488, 6.63, 0.821], [2.792, 1.08, 6.768], [4.001, 7.413, 2.452], [7.717, 3.552, 5.042], [1.394, 6.12, 3.084], [4.854, 10.123, 0.73], [3.608, 4.603, 5.219]], "O": [[2.801, 0.937, 2.667], [10.088, 6.301, 1.875], [8.972, 5.031, 8.965], [6.245, 2.932, 2.057], [2.01, 7.726, 9.015], [8.07, 4.209, 0.684], [2.546, 6.886, 6.649], [9.79, 9.414, 5.793], [8.412, 0.742, 7.32], [9.864, 6.583, 6.925], [3.431, 6.213, 3.932], [2.59, 2.965, 5.84], [8.423, 6.91, 0.304], [2.573, 6.475, 1.356], [4.297, 0.714, 5.304], [8.511, 3.708, 3.212], [5.106, 7.972, 0.744], [8.083, 6.988, 5.005], [5.145, 5.5, 1.758], [1.618, 4.336, 2.282], [8.893, 0.16, 9.902], [0.738, 1.112, 1.015], [3.555, 4.778, 9.425], [4.413, 1.335, 10.146], [2.103, 10.047, 5.181], [7.499, 4.207, 7.19], [5.938, 3.309, 9.058], [9.507, 4.056, 5.653], [2.232, 2.522, 8.866], [0.872, 4.581, 10.132], [5.588, 7.315, 5.71], [8.141, 8.959, 2.034], [8.562, 1.644, 1.821], [2.162, 8.569, 3.012], [6.311, 5.017, 4.56], [6.606, 9.875, 9.947], [0.856, 2.467, 3.779], [1.502, 4.992, 4.995], [2.783, 9.499, 0.579], [0.153, 10.128, 3.162], [4.575, 7.407, 8.12], [6.268, 5.831, 9.325], [5.949, 9.994, 7.347], [0.978, 10.229, 9.011], [6.278, 7.356, 3.133], [3.157, 9.518, 7.541], [4.616, 9.262, 3.089], [6.375, 2.281, 5.866], [0.551, 1.551, 6.429], [8.857, 1.515, 4.797], [0.476, 8.709, 0.747], [4.333, 2.09, 7.623], [0.574, 7.357, 4.605], [0.701, 4.214, 7.488], [4.769, 4.683, 6.921], [7.695, 8.285, 7.607], [3.451, 3.318, 1.096], [10.027, 2.39, 9.214], [3.875, 3.447, 3.607], [6.321, 0.289, 2.02], [6.876, 9.798, 4.775]], "Si": [[7.801, 3.125, 1.904], [0.925, 3.446, 8.889], [1.594, 8.999, 9.9], [9.473, 0.724, 6.134], [0.018, 0.944, 9.887], [3.033, 7.955, 7.752], [6.571, 6.635, 4.629]]}}, "structure_relaxed_by_dft": {"cubic_cell_side_angstrom": 10.292, "positions_angstrom": {"Al": [[2.492, 4.811, 0.63], [3.417, 10.214, 4.005], [2.346, 2.706, 2.692], [9.513, 5.367, 0.302], [8.819, 7.887, 6.26], [1.552, 10.031, 1.935], [7.494, 9.973, 8.395], [5.963, 0.535, 5.789], [7.741, 0.111, 0.989], [9.363, 7.88, 1.393], [4.794, 3.811, 2.131], [0.837, 3.22, 5.491], [1.028, 6.357, 6.002], [9.789, 1.471, 3.223], [5.734, 3.135, 7.283], [0.839, 9.077, 4.44], [4.709, 5.605, 8.443], [5.921, 8.22, 7.13], [6.54, 9.235, 3.193], [9.288, 4.876, 7.233], [3.968, 2.806, 9.339], [7.328, 4.373, 9.084]], "Hf": [[6.488, 6.634, 0.834], [2.785, 1.094, 6.76], [3.975, 7.398, 2.436], [7.697, 3.546, 5.032], [1.381, 6.093, 3.08], [4.836, 10.104, 0.738], [3.63, 4.595, 5.203]], "O": [[2.801, 0.926, 2.659], [10.054, 6.287, 1.87], [8.962, 5.019, 8.937], [6.236, 2.922, 2.064], [1.996, 7.689, 8.987], [8.049, 4.215, 0.679], [2.558, 6.863, 6.625], [9.766, 9.394, 5.779], [8.384, 0.752, 7.309], [9.85, 6.576, 6.914], [3.425, 6.197, 3.916], [2.597, 2.969, 5.837], [8.415, 6.908, 0.277], [2.551, 6.46, 1.345], [4.293, 0.718, 5.299], [8.497, 3.735, 3.204], [5.092, 7.96, 0.738], [8.058, 6.934, 5.008], [5.135, 5.487, 1.744], [1.609, 4.315, 2.265], [8.867, 0.157, 9.881], [0.744, 1.117, 1.011], [3.541, 4.761, 9.398], [4.386, 1.336, 10.129], [2.095, 10.027, 5.177], [7.482, 4.199, 7.165], [5.942, 3.29, 9.055], [9.491, 4.053, 5.631], [2.225, 2.501, 8.824], [0.874, 4.568, 10.101], [5.559, 7.311, 5.699], [8.107, 8.93, 2.028], [8.551, 1.649, 1.817], [2.147, 8.545, 3.003], [6.246, 4.995, 4.551], [6.583, 9.865, 9.93], [0.861, 2.458, 3.778], [1.511, 4.977, 4.976], [2.779, 9.465, 0.577], [0.147, 10.102, 3.155], [4.57, 7.392, 8.117], [6.255, 5.823, 9.312], [5.931, 9.969, 7.342], [0.966, 10.196, 8.98], [6.265, 7.332, 3.122], [3.154, 9.5, 7.538], [4.61, 9.235, 3.103], [6.366, 2.271, 5.852], [0.545, 1.556, 6.417], [8.832, 1.522, 4.78], [0.475, 8.698, 0.752], [4.339, 2.09, 7.609], [0.569, 7.335, 4.6], [0.71, 4.212, 7.452], [4.772, 4.675, 6.918], [7.684, 8.267, 7.594], [3.445, 3.31, 1.085], [9.997, 2.388, 9.185], [3.861, 3.434, 3.59], [6.303, 0.298, 2.034], [6.879, 9.766, 4.78]], "Si": [[7.791, 3.133, 1.902], [0.923, 3.439, 8.855], [1.59, 8.966, 9.871], [9.444, 0.726, 6.118], [0.016, 0.943, 9.861], [3.033, 7.935, 7.734], [6.537, 6.613, 4.621]]}}, "run_times": ["melt and quench on the learned potential PET-MAD-S 1.6 (with VASP's single points, to correct its pressure), 6 runs (97 to 100 atoms): 2,872 to 7,559 s each on 4 vCPUs (AMD EPYC, Intel Xeon).", "r²SCAN+rVV10 relaxation in VASP, 6 runs (97 to 100 atoms): 228 to 425 s each on 16 vCPUs (AMD EPYC, Intel Xeon).", "r²SCAN response to a field in VASP, 4 runs (97 to 100 atoms): 950 to 1,781 s each on 16 vCPUs (AMD EPYC).", "r²SCAN+rVV10 force constants in VASP, 4 runs (97 to 100 atoms): 400 to 980 s each on 16 vCPUs (AMD EPYC).", "r²SCAN+rVV10 elastic constants in VASP, 6 runs (97 to 100 atoms): 679 to 966 s each on 16 vCPUs (AMD EPYC, Intel Xeon).", "HSE06 levels in VASP, 4 runs (97 to 100 atoms): 111 to 189 s each on 16 vCPUs (AMD EPYC, Intel Xeon).", "r²SCAN optical spectrum in VASP, 4 runs (97 to 100 atoms): 447 to 600 s each on 16 vCPUs (AMD EPYC, Intel Xeon)."]}